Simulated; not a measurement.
{"formula": "YCo9Ge4", "space_group": "I4/mcm", "property": "magnetic ground state among collinear orders", "method": {"name": "r²SCAN", "program": "dft", "known_error": "On metals of V to Ni other than oxides and halides in our tests, it told rightly whether a magnet has a net moment or is an antiferromagnet in 82 of 96, made strong magnets' net moments 14% too large on average, and gave moments to 13 of 22 that have no magnetic order. Its competing phases and elements may have used any of our builds. Put on one zero, their energies agreed within 0.13 meV per atom in nine of ten, but about one magnetic run in fifty ended in another state."}, "notes": ["The moments are spins alone, and a site's is that within a sphere whose radius is about 0.4 of its atom's shortest bond.", "A label such as Co1 counts that element's sites, in the structure's order.", "Moments that are too large can reverse the polarisation's sign, as they do in iron.", "r²SCAN puts the magnetic metals Cr, Fe and Co too low in energy beside many of their compounds, so one that has been made can seem unstable, most of all where that element is among its competing phases.", "In our tests r²SCAN made most magnetic metals' net moments too large, a few by over half. A weak moment can be several times too large, and even a large one may not be real."], "caution": "Some of these results are doubtful; see the notes after them.", "values": {"magnetic_order": "ferromagnetic", "kind_of_order_is_decided_in_this_method": false, "net_moment_μB_per_formula_unit": 11.8, "magnetisation_T": 0.76, "site_moments_μB": {"Y": -0.05, "Co1": 1.62, "Co2": 1.79, "Co3": 1.01}, "spin_polarisation_at_fermi_level_percent": -13, "list_of_orders": [{"order": "parallel spins", "energy_meV_per_magnetic_atom": 0}, {"order": "spins opposed in none of the Co2–Co2 pairs at 2.29 Å, none of the Co1–Co2 pairs at 2.41 Å, none of the Co1–Co3 pairs at 2.52 Å and all of the Co3–Co3 pairs at 2.59 Å", "energy_meV_per_magnetic_atom": 18.0}, {"order": "spins opposed in none of the Co2–Co2 pairs at 2.29 Å, half of the Co1–Co2 pairs at 2.41 Å, none of the Co1–Co3 pairs at 2.52 Å and none of the Co3–Co3 pairs at 2.59 Å", "energy_meV_per_magnetic_atom": 21}, {"order": "spins opposed in all of the Co2–Co2 pairs at 2.29 Å, none of the Co1–Co2 pairs at 2.41 Å, none of the Co1–Co3 pairs at 2.52 Å and none of the Co3–Co3 pairs at 2.59 Å", "energy_meV_per_magnetic_atom": 134}]}, "structure": {"cell": {"a": 7.798, "c": 11.93}, "sites": [["Y", "4a", 0, 0, 0.25], ["Co", "4d", 0, 0.5, 0], ["Co", "16k", 0.0649, 0.1972, 0], ["Co", "16l", 0.1237, 0.6237, 0.3225], ["Ge", "16l", 0.1718, 0.6718, 0.1295]], "relaxed_in": "r²SCAN", "starting_structure": "a guess, made by putting other elements into another crystal's structure, and relaxing or resizing it with learned potentials"}, "ground_state": {"method": "r²SCAN", "program": "dft", "energy_above_hull_meV_per_atom": 53}, "notes_on_the_results": {"notes": ["By their coarse meshes of k-points, the list's energies can be several meV off.", "The polarisation is averaged over about 0.1 eV, and is negative since it favours the minority spin.", "The magnetic order is undecided, since the lowest states are too close to rank with confidence. One of them has opposed spins and no net moment, and the values are for another.", "This is the lowest state found from 20 collinear starts. The list's distances and energies, per Co, are from rougher runs with fewer k-points, on the structure relaxed from parallel spins. With the two compared states relaxed and with the full k-points, the best other state (spins opposed in none of the Co2–Co2 pairs at 2.29 Å, none of Co1–Co2 at 2.41 Å, none of Co1–Co3 at 2.52 Å and half of Co3–Co3 at 2.59 Å) lies 2.8 meV per Co higher. The list leaves out further states, from +37 up."]}}